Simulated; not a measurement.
{"formula": "LiScO2", "space_group": "I4_1/amd", "property": "elastic stiffness", "method": {"name": "r²SCAN, from the stresses under strains of about 1% with the atoms relaxed, at 0 K", "program": "dft", "known_error": "In our tests of r²SCAN on semiconductors and insulators without moments, the bulk modulus was typically 6% from the measured one (167 crystals), and the shear modulus 4%, mostly too high (57)."}, "notes": ["The constants are the independent ones, in Voigt's notation, with x along a and y in the plane of a and b.", "The first three moduli are a polycrystal's, as Hill's means of Reuss's and Voigt's bounds, and they give the sound speeds and the Debye temperature. The hydrostatic bulk modulus is a single crystal's, in the limit of zero pressure. The minimum conductivity is Cahill's estimate of what vibrations alone would carry in the same solid fully disordered, at high temperature, and isn't the crystal's.", "An elastically stable crystal can still have unstable vibrations.", "The remaining notes are on the crystal's structure and ground state.", "The gap in r²SCAN is typically 20 to 30% too narrow, by our tests."], "caution": "The crystal's structure or ground state is in some doubt; see the notes after the results.", "values": {"bulk_modulus_GPa": 131, "shear_modulus_GPa": 87.3, "young_modulus_GPa": 214, "poisson_ratio": 0.23, "elastically_stable": true, "elastic_constants_GPa": {"C11": 311, "C12": 124, "C13": 84.7, "C33": 123, "C44": 99.3, "C66": 120}, "density_g_per_cm3": 3.44, "hydrostatic_bulk_modulus_GPa": 114, "bulk_modulus_bounds_GPa": [114, 148], "shear_modulus_bounds_GPa": [80.8, 93.8], "universal_anisotropy_index": 1.1, "bulk_over_shear_modulus": 1.5, "young_moduli_along_x_y_z_GPa": [236, 236, 89.9], "linear_compressibilities_along_x_y_z_per_TPa": [0.98, 0.98, 6.79], "longitudinal_sound_speed_km_per_s": 8.49, "transverse_sound_speed_km_per_s": 5.04, "mean_sound_speed_km_per_s": 5.58, "debye_temperature_K": 768, "minimum_lattice_thermal_conductivity_W_per_m_K": 2.2}, "structure": {"origin_choice": 2, "cell": {"a": 4.18, "c": 9.277}, "sites": [["Li", "4a", 0, 0.75, 0.125], ["Sc", "4b", 0, 0.25, 0.375], ["O", "8e", 0, 0.25, 0.1461]], "relaxed_in": "r²SCAN", "starting_structure": "a calculated one from the Materials Project"}, "ground_state": {"method": "r²SCAN", "program": "dft", "energy_above_hull_meV_per_atom": 0, "magnetic_order": "none"}, "notes_on_the_results": {"notes": ["The remaining notes are on the crystal's structure and ground state.", "Learned potentials relaxed some other structures of this formula and put them higher, and DFT didn't calculate them, so one may still be lower."]}, "run_times": {"this_property": ["r²SCAN relaxation in a fixed cell for the elastic constants, 2 runs (8 atoms, 245 k-points, 5 steps): 10 to 11 s each on 16 vCPUs (AMD EPYC).", "r²SCAN relaxation in a fixed cell for the elastic constants, 3 runs (8 atoms, 245 k-points): from 6 s (1 step) to 13 s (3 steps) on 4 vCPUs (AMD EPYC), summing to 31 s.", "Together these used 7.7 vCPU-minutes."]}}